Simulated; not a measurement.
{"title": "an adsorbed NbOCl₂ taking Cl from the terrace, and leaving as NbOCl₃, on Nb(110) with 6 Cl on the cell's terrace", "sort": "a metal adatom's uptake of a ligand, and its desorption", "process": "chemical etching, by neutral molecules or atoms in a vacuum, with no ions, light or solvent", "equation": "*NbOCl₂ + *Cl → NbOCl₃(g)", "notation": "A star marks an atom or group that is bound to the metal, and (g) one molecule in the gas. The adatom is written with every ligand that touches it, whether or not that also touches the terrace.", "surface": "Nb(110), with one Nb adatom as *NbOCl₂, and 6 further Cl on the terrace in each cell (4.9 per nm²). A learned potential relaxed 240 arrangements, and DFT 3 of the lowest that have just those ligands on the adatom, a further Cl near it and a whole terrace. The lowest that kept those ligands and the terrace in DFT began the search for paths. But the energies count from a form that r²SCAN+rVV10 puts about 0.12 eV lower. It came from a later check, which compared the minima that DFT had already met with any new ones that a learned potential proposed and DFT relaxed, with the further Cl at any distance. Another may be lower still.", "series": [{"series": "A metal's adatom takes a ligand from the terrace and desorbs (the element that it takes: Cl; the atoms of that element that it already has: 2; its other ligands, which are O atoms: 1; the atoms of that element on the cell's terrace: 6)", "what_changes": "the metal and its face", "here": "Nb on Nb(110)"}, {"series": "A metal's adatom takes a ligand from the terrace and desorbs (the metal and its face: Nb on Nb(110); the element that it takes: Cl; its other ligands, which are O atoms: 1; the atoms of that element on the cell's terrace: 6)", "what_changes": "the atoms of that element that it already has", "here": 2}, {"series": "A metal's adatom takes a ligand from the terrace and desorbs (the metal and its face: Nb on Nb(110); the element that it takes: Cl; the atoms of that element that it already has: 2; the atoms of that element on the cell's terrace: 6)", "what_changes": "its other ligands, which are O atoms", "here": 1}, {"series": "A metal's adatom takes a ligand from the terrace and desorbs (the metal and its face: Nb on Nb(110); the element that it takes: Cl; the atoms of that element that it already has: 2; its other ligands, which are O atoms: 1)", "what_changes": "the atoms of that element on the cell's terrace", "here": 6}], "method": {"slab": "The slab was cut from the bulk crystal, with 4 atomic layers. The lowest 2 are held at the bulk's places. For this record DFT relaxed all but the 32 held atoms of the slab's 74 (Nb₆₅OCl₈), in a periodic cell of 11.41 by 11.41 Å at 109° (1.23 nm²) that is 22.5 Å high.", "dft": "Plane-wave PAW DFT, with a cutoff of 540 eV (around which the plane waves fade out), a 3×3 mesh of k-points centred on Γ, Gaussian smearing of 0.2 eV and a dipole correction. Each gas is one molecule in a box, at the same cutoff. Structures were converged on r²SCAN+rVV10's own forces, to 0.03 eV/Å unless a doubt says otherwise, by our optimiser, in which a learned potential only chooses the next point. Each energy is then a single point with a search for lower electronic states, magnetic ones included. The values in rev-vdW-DF2 and RPBE are such single points on r²SCAN+rVV10's structures, and not those methods' own minima or saddles. RPBE has no dispersion term, so can put a state that dispersion binds, as it does a large adsorbed molecule, far too high.", "search": "Paths were searched with the potential PET-MAD (PET-MAD-S 1.6, learned from r²SCAN without spin), with D3(BJ) added. From 6 choices of reacting atoms it relaxed 426 poses with the bonds half made, tried to climb from 15 of them to saddles, and drove the bonds from 40 other starts, and found 35 paths, repeats included. The choices were of these sorts: with Cl pulled along the terrace; with Cl pulled off the terrace. 8 of the lowest paths were then tried in DFT. Each saddle has a negative curvature in DFT, and was followed down on both sides. A lower path, or another reaction altogether, may exist. Beside those counts, a second search from 47 new starts, with another learned potential, offered DFT three further paths. DFT's choice at that stage came from it. The path from those searches leaves out a move of over 1 Å on the terrace. So a learned potential tried 42 hops, turns and uptakes, in search of a whole route, with any minima that the terrace's symmetry or an exchange of like atoms relates taken as one. DFT sized 3 routes, by a few steps of relaxation at new minima, and across the proposed modes of new saddles. The record gives the best that DFT then followed, with each saddle converged and followed down on both sides. Not every saddle's vibrations were calculated, and at those without, only a few directions were tested for a second negative curvature.", "zero_point_terms": "They are harmonic, from the vibrations of 8 atoms at and around the reacting bonds, with all the others held.", "warnings": "The optimiser's points go through the program's interface for dynamics, which can warn of a trajectory's energy whenever the search jumps to an unrelated structure. A real change of electronic state at a given structure shows against its single point, and is then listed as a doubt."}, "known_errors": ["This sort of step hasn't been checked against measurements. In a related check of 14 measured bonds of H, O, Cl and I atoms to metals, r²SCAN+rVV10 overbound by a mean 12% (28% in the four with a halogen), where RPBE erred by 5%.", "In 25 such steps whose site and path were searched again, from other seeds and harder, the barrier moved by a mean 0.09 eV (16%). It fell by 0.1 to 0.2 eV in four, and rose by 0.1 to 0.5 eV in six. ", "Energies are electronic ones, extrapolated to no smearing, with no zero-point, thermal or entropy terms and no spin–orbit coupling. They hold for this slab and coverage, and the slab's size wasn't varied for this case.", "The adatom stands for one that a step edge, an ion or earlier etching has supplied, and the cost of making it isn't included. Real metals often etch through a thicker reacted layer, or as dimers and trimers, which weren't calculated."], "doubts": ["Some of these results are doubtful; see the notes after them."], "reacting_bonds": {"mechanism_searched": "The adatom binds one more Cl, which may also stay bound to the terrace. The path ends at the adsorbed NbOCl₃, if that has a minimum, and the desorption is then given only as an energy.", "bonds_to_form": ["Nb65–Cl69"], "bonds_free_to_break_or_stay": ["Nb51–Cl69", "Nb52–Cl69", "Nb56–Cl69"]}, "outcome": "Three saddles were found on the path. The step's largest rise is from the surface before the step to the products apart. At the barrier's saddle another adsorbed Cl moves most. The new bond forms over another saddle than the barrier's, which r²SCAN+rVV10 puts at +0.50 eV from the surface before the step. At the path's end the new ligand is on 3 terrace atoms.", "values": [{"quantity": "barrier", "definition": "The energy of saddle 2 less that of the surface before the step. It's the path's largest rise from a minimum to a later saddle.", "eV": {"r²SCAN+rVV10": 0.54, "rev-vdW-DF2": 0.44, "RPBE": 0.4}, "agreement": "The slab's 2 methods with dispersion span 0.10 eV, or 19% of r²SCAN+rVV10's value."}, {"quantity": "reverse barrier", "definition": "The energy of saddle 2 less that of the path's end. It's the largest such rise on the way back from the path's end, from a minimum that has the new bond, and before any clearly lower one that lacks it.", "eV": {"r²SCAN+rVV10": 0.51, "rev-vdW-DF2": 0.44, "RPBE": 0.36}, "agreement": "The slab's 2 methods with dispersion span 0.07 eV, or 14% of r²SCAN+rVV10's value."}, {"quantity": "largest rise", "definition": "Each method's own largest rise from one state to a later one, between the reactants and the products, among the states that it calculated. In r²SCAN+rVV10 it's from the surface before the step to the products apart.", "eV": {"r²SCAN+rVV10": 5.08, "rev-vdW-DF2": 4.36, "RPBE": 2.09}, "agreement": "The slab's 2 methods with dispersion span 0.72 eV, or 14% of r²SCAN+rVV10's value.", "zero_point_term_to_add_eV": {"r²SCAN+rVV10": -0.02}}, {"quantity": "reaction energy", "definition": "The energy of the products apart less that of the surface before the step. It's negative where the step releases energy. The surface after is the lowest of 4 relaxed forms.", "eV": {"r²SCAN+rVV10": 5.08, "rev-vdW-DF2": 4.36, "RPBE": 2.09}, "agreement": "The slab's 2 methods with dispersion agree on the sign, and span 0.72 eV, or 14% of r²SCAN+rVV10's value. RPBE, without dispersion, has the same sign as r²SCAN+rVV10.", "zero_point_term_to_add_eV": {"r²SCAN+rVV10": -0.02}}, {"quantity": "reaction energy before anything leaves", "definition": "The energy of the path's end less that of the surface before the step. The path's end may not be the adsorbed product's lowest form.", "eV": {"r²SCAN+rVV10": 0.03, "rev-vdW-DF2": -0.01, "RPBE": 0.03}, "agreement": "The slab's 2 methods with dispersion lie on both sides of zero, and span 0.04 eV.", "zero_point_term_to_add_eV": {"r²SCAN+rVV10": 0.0}}, {"quantity": "desorption energy of what leaves", "definition": "The energy of the products apart less that of the path's end. It includes the surface's relaxation afterwards, and no barrier to it was searched for. The path's end may not be the adsorbed product's lowest form.", "eV": {"r²SCAN+rVV10": 5.05, "rev-vdW-DF2": 4.36, "RPBE": 2.06}, "agreement": "The slab's 2 methods with dispersion agree on the sign, and span 0.69 eV, or 14% of r²SCAN+rVV10's value. RPBE, without dispersion, has the same sign as r²SCAN+rVV10.", "zero_point_term_to_add_eV": {"r²SCAN+rVV10": -0.02}}, {"quantity": "reaction energy to the lowest adsorbed product found", "definition": "The energy of the lowest adsorbed product found, less that of the surface before the step. It came from a later check, which compared the minima that DFT had already met with any new ones that a learned potential proposed and DFT relaxed. No path to it is given. In it the adatom is on 3 terrace atoms, and has O at 2.09 Å (on 3 terrace atoms), Cl at 2.58 Å (on 3 terrace atoms), Cl at 2.61 Å (on 3 terrace atoms) and Cl at 2.70 Å (on 3 terrace atoms).", "eV": {"r²SCAN+rVV10": -0.07, "rev-vdW-DF2": -0.06, "RPBE": 0.03}, "agreement": "The slab's 2 methods with dispersion agree on the sign, and span 0.01 eV."}, {"quantity": "desorption energy from the lowest adsorbed product found", "definition": "The energy of the products apart less that of this adsorbed product. No barrier to it was searched for.", "eV": {"r²SCAN+rVV10": 5.14, "rev-vdW-DF2": 4.41, "RPBE": 2.06}, "agreement": "The slab's 2 methods with dispersion agree on the sign, and span 0.73 eV, or 14% of r²SCAN+rVV10's value. RPBE, without dispersion, has the same sign as r²SCAN+rVV10."}], "notes": ["In the surface after the step the other adsorbed Cl atoms are in the lowest arrangement that was relaxed for this record, so the energies to the gas include their rearranging.", "No rate is given, since the barrier or the vibrations that were calculated don't support one."], "states": {"about": "All of these are r²SCAN+rVV10's, unless a key names another method. An atom's number is its place in the cell, and a bonded neighbour is any atom within about 1.3 times the sum of the covalent radii, which at a saddle can be a mere contact. Energies count from the surface before the step, with any arriving gas far away. An imaginary wavenumber is from DFT's curvature along a direction that the optimiser's model gave, so its size is a lower limit. Where a molecule has no bound empty level, its LUMO is a state of its box. A d band's centre is taken from 10 eV below the Fermi level to 5 eV above. The dipole is the whole cell's, and is positive where its positive end is on top.", "in_order": [{"state": "the surface before the step", "is": "a minimum", "energy_eV": 0.0, "lengths_Å": {"Nb65–Cl69": 4.14, "Nb51–Cl69": 2.53, "Nb52–Cl69": 2.85, "Nb56–Cl69": 2.57}, "bonded_neighbours_Å": {"Nb51": "Cl69 2.53, 10 Nb at 2.66 to 3.44", "Nb52": "O66 2.16, 11 Nb at 2.75 to 3.42, Cl69 2.85", "Nb56": "Cl69 2.57, Cl74 2.57, 10 Nb at 2.80 to 3.44", "Nb65": "O66 2.05, Cl67 2.48, Cl68 2.53, Nb49 2.61, Nb64 2.69, Nb52 2.84, Nb61 3.33", "Cl69": "Nb51 2.53, Nb56 2.57, Nb52 2.85, Nb55 3.00"}, "bader_charges_e": {"Nb51": 0.13, "Nb52": 0.44, "Nb56": 0.25, "Nb65": 0.89, "Cl69": -0.71}, "work_function_eV": 3.9, "d_band_centres_from_the_fermi_level_eV": {"Nb51": 0.44, "Nb52": 0.58, "Nb56": 0.41, "Nb65": 0.15}, "dipole_e_Å": 0.56}, {"state": "the path's start", "is": "a minimum", "energy_eV": 0.0, "lengths_Å": {"Nb65–Cl69": 4.14, "Nb51–Cl69": 2.53, "Nb52–Cl69": 2.85, "Nb56–Cl69": 2.57}}, {"state": "saddle 1", "is": "a saddle", "energy_eV": 0.37, "lengths_Å": {"Nb65–Cl69": 4.1, "Nb51–Cl69": 2.53, "Nb52–Cl69": 2.82, "Nb56–Cl69": 2.57}, "angles_deg": {"Nb51–Cl69–Nb65": 99, "Nb52–Cl69–Nb65": 44, "Nb56–Cl69–Nb65": 93}, "imaginary_wavenumber_per_cm": 87, "bonded_neighbours_Å": {"Nb51": "Cl69 2.53, 10 Nb at 2.71 to 3.40", "Nb52": "O66 2.17, 11 Nb at 2.74 to 3.43, Cl69 2.82", "Nb56": "Cl69 2.57, Cl74 2.57, 10 Nb at 2.79 to 3.40", "Nb65": "O66 2.06, Cl67 2.48, Cl68 2.52, Nb49 2.59, Nb64 2.71, Nb52 2.85, Nb61 3.34", "Cl69": "Nb51 2.53, Nb56 2.57, Nb52 2.82, Nb55 3.08"}, "bader_charges_e": {"Nb51": 0.2, "Nb52": 0.45, "Nb56": 0.26, "Nb65": 0.87, "Cl69": -0.7}, "work_function_eV": 3.98, "dipole_e_Å": 0.51, "other_bonds_since_the_reactants": "Nb61–Cl72 parted"}, {"state": "intermediate 1", "is": "a minimum", "energy_eV": 0.07, "lengths_Å": {"Nb65–Cl69": 3.95, "Nb51–Cl69": 2.56, "Nb52–Cl69": 2.73, "Nb56–Cl69": 2.55}, "other_bonds_since_the_reactants": "Nb51–Cl72 formed, and Nb61–Cl72 parted"}, {"state": "saddle 2", "is": "a saddle", "energy_eV": 0.54, "lengths_Å": {"Nb65–Cl69": 4.0, "Nb51–Cl69": 2.59, "Nb52–Cl69": 2.71, "Nb56–Cl69": 2.54}, "angles_deg": {"Nb51–Cl69–Nb65": 101, "Nb52–Cl69–Nb65": 46, "Nb56–Cl69–Nb65": 100}, "imaginary_wavenumber_per_cm": 84, "bonded_neighbours_Å": {"Nb51": "Cl72 2.56, Cl69 2.59, 10 Nb at 2.75 to 3.40", "Nb52": "O66 2.18, Cl69 2.71, 11 Nb at 2.75 to 3.40", "Nb56": "Cl69 2.54, 10 Nb at 2.77 to 3.36", "Nb65": "O66 2.05, Cl67 2.46, Cl68 2.54, Nb49 2.60, Nb64 2.69, Nb52 2.87, Nb61 3.32", "Cl69": "Nb56 2.54, Nb51 2.59, Nb52 2.71"}, "bader_charges_e": {"Nb51": 0.32, "Nb52": 0.49, "Nb56": 0.16, "Nb65": 0.89, "Cl69": -0.7}, "work_function_eV": 4.0, "dipole_e_Å": 0.49, "other_bonds_since_the_reactants": "Nb51–Cl72 and Nb63–Cl72 formed, and Nb56–Cl74, Nb60–Cl74, Nb61–Cl72 and Nb62–Cl70 parted"}, {"state": "intermediate 2", "is": "a minimum", "energy_eV": 0.14, "lengths_Å": {"Nb65–Cl69": 4.02, "Nb51–Cl69": 2.59, "Nb52–Cl69": 2.72, "Nb56–Cl69": 2.54}, "other_bonds_since_the_reactants": "Nb51–Cl72, Nb58–Cl74 and Nb63–Cl72 formed, and Nb56–Cl74, Nb60–Cl74, Nb61–Cl72 and Nb62–Cl70 parted"}, {"state": "saddle 3", "is": "a saddle", "energy_eV": 0.5, "lengths_Å": {"Nb65–Cl69": 3.34, "Nb51–Cl69": 3.56, "Nb52–Cl69": 2.62, "Nb56–Cl69": 2.51}, "angles_deg": {"Nb51–Cl69–Nb65": 97, "Nb52–Cl69–Nb65": 56, "Nb56–Cl69–Nb65": 120}, "imaginary_wavenumber_per_cm": 62, "bonded_neighbours_Å": {"Nb51": "Cl72 2.54, 10 Nb at 2.75 to 3.44", "Nb52": "O66 2.16, Cl69 2.62, 11 Nb at 2.80 to 3.35", "Nb56": "Cl69 2.51, 10 Nb at 2.78 to 3.32", "Nb65": "O66 2.04, Cl67 2.47, Cl68 2.52, Nb49 2.60, Nb64 2.70, Nb52 2.86, Nb61 3.34", "Cl69": "Nb56 2.51, Nb52 2.62"}, "bader_charges_e": {"Nb51": 0.17, "Nb52": 0.52, "Nb56": 0.23, "Nb65": 0.95, "Cl69": -0.71}, "work_function_eV": 3.96, "dipole_e_Å": 0.52, "other_bonds_since_the_reactants": "Nb51–Cl72, Nb58–Cl74 and Nb63–Cl72 formed, and Nb55–Cl69, Nb56–Cl74, Nb60–Cl74, Nb61–Cl72 and Nb62–Cl70 parted"}, {"state": "the path's end", "is": "a minimum", "energy_eV": 0.03, "lengths_Å": {"Nb65–Cl69": 2.71, "Nb51–Cl69": 4.22, "Nb52–Cl69": 2.63, "Nb56–Cl69": 2.79}, "bonded_neighbours_Å": {"Nb51": "Cl72 2.55, 10 Nb at 2.72 to 3.45", "Nb52": "O66 2.15, Cl69 2.63, 11 Nb at 2.77 to 3.34", "Nb56": "Cl71 2.64, Cl69 2.79, 10 Nb at 2.83 to 3.35", "Nb65": "O66 2.09, Cl67 2.57, Cl68 2.58, Cl69 2.71, Nb49 2.62, Nb64 2.65, Nb52 2.77, Nb61 3.35", "Cl69": "Nb52 2.63, Nb65 2.71, Nb53 2.71, Nb56 2.79"}, "bader_charges_e": {"Nb51": 0.14, "Nb52": 0.47, "Nb56": 0.23, "Nb65": 0.91, "Cl69": -0.73}, "work_function_eV": 3.9, "dipole_e_Å": 0.56, "other_bonds_since_the_reactants": "Nb50–Cl67, Nb51–Cl72, Nb53–Cl69, Nb56–Cl71, Nb58–Cl74, Nb61–Cl67 and Nb63–Cl72 formed, and Nb53–Cl67, Nb55–Cl69, Nb56–Cl74, Nb59–Cl71, Nb60–Cl74, Nb61–Cl72 and Nb62–Cl70 parted"}, {"state": "the surface after the step", "is": "a minimum", "bonded_neighbours_Å": {"Nb51": "Cl74 2.54, 10 Nb at 2.69 to 3.50", "Nb52": "Cl71 2.54, 10 Nb at 2.69 to 3.48", "Nb56": "10 Nb at 2.75 to 3.30"}, "bader_charges_e": {"Nb51": 0.12, "Nb52": 0.12, "Nb56": -0.03}, "work_function_eV": 4.35, "dipole_e_Å": 0.25}, {"state": "the leaving gas", "is": "a molecule of NbOCl₃", "lengths_Å": {"Nb65–Cl69": 2.28}, "bonded_neighbours_Å": {"Nb65": "O66 1.68, Cl67 2.28, Cl69 2.28, Cl68 2.28", "Cl69": "Nb65 2.28"}, "bader_charges_e": {"Nb65": 2.43, "Cl69": -0.53}, "homo_lumo_gap_eV": {"r²SCAN+rVV10": 4.71}}]}, "structures": {"about": "Positions in Å of the reacting groups and the atoms that hold them, with the vacuum along +z. The minima and saddles are r²SCAN+rVV10's. The slab is periodic in its plane, so two bonded atoms may be printed a cell apart.", "the path's start": "Nb49 3.84 5.38 12.88; Nb50 2.80 8.11 13.08; Nb51 5.71 -0.15 12.83; Nb52 4.77 2.59 12.87; Nb53 6.69 5.41 13.06; Nb55 8.61 0.00 13.11; Nb56 7.62 2.70 12.93; Nb60 -0.99 2.72 13.12; Nb61 0.91 5.45 13.08; Nb63 2.92 0.14 13.02; Nb64 1.85 2.74 12.83; Nb65 3.20 3.84 14.88; O66 3.25 1.89 14.25; Cl67 5.06 5.44 15.26; Cl68 0.68 3.71 15.05; Cl69 6.47 1.30 14.75", "saddle 1": "Nb49 3.83 5.40 12.88; Nb50 2.83 8.09 13.11; Nb51 5.71 -0.13 12.88; Nb52 4.75 2.58 12.88; Nb53 6.70 5.40 13.05; Nb55 8.61 -0.01 13.10; Nb56 7.61 2.69 12.94; Nb60 -1.02 2.71 13.11; Nb61 0.92 5.43 12.97; Nb63 2.90 0.14 13.04; Nb64 1.85 2.74 12.81; Nb65 3.19 3.87 14.87; O66 3.22 1.90 14.26; Cl67 5.10 5.40 15.25; Cl68 0.67 3.78 15.00; Cl69 6.42 1.36 14.79", "saddle 2": "Nb49 3.80 5.38 12.89; Nb50 2.79 8.08 13.05; Nb51 5.77 -0.05 12.92; Nb52 4.73 2.62 12.90; Nb53 6.68 5.39 13.15; Nb55 8.57 -0.02 13.06; Nb56 7.64 2.74 12.89; Nb60 -1.00 2.73 13.01; Nb61 0.93 5.46 12.93; Nb63 2.89 0.12 13.09; Nb64 1.84 2.72 12.81; Nb65 3.09 3.87 14.89; O66 3.20 1.92 14.28; Cl67 4.94 5.44 15.29; Cl68 0.55 3.80 14.94; Cl69 6.39 1.62 14.80", "saddle 3": "Nb49 3.79 5.38 12.91; Nb50 2.79 8.08 13.02; Nb51 5.82 -0.02 12.85; Nb52 4.73 2.61 12.92; Nb53 6.66 5.35 13.12; Nb55 8.56 -0.02 12.99; Nb56 7.67 2.68 12.98; Nb60 -0.97 2.77 12.99; Nb61 0.92 5.45 12.95; Nb63 2.86 0.13 13.11; Nb64 1.85 2.72 12.83; Nb65 3.11 3.88 14.92; O66 3.22 1.93 14.31; Cl67 4.79 5.66 15.31; Cl68 0.60 3.78 14.97; Cl69 6.25 2.75 15.05", "the path's end": "Nb49 3.84 5.40 12.84; Nb50 2.86 8.11 13.08; Nb51 5.84 0.00 12.86; Nb52 4.76 2.59 12.90; Nb53 6.63 5.32 13.05; Nb55 8.55 -0.01 13.04; Nb56 7.61 2.66 13.02; Nb60 -0.98 2.79 13.02; Nb61 0.88 5.45 13.06; Nb63 2.88 0.11 13.08; Nb64 1.89 2.70 12.85; Nb65 3.22 3.83 14.84; O66 3.31 1.82 14.29; Cl67 2.50 6.29 15.04; Cl68 0.66 3.62 15.01; Cl69 5.91 3.61 15.03"}, "notes_on_the_results": {"doubts": ["Another form of this site rearranged as DFT relaxed it, and ended 0.17 eV below the one from which the first paths were sought.", "At saddle 2 none of the step's own bonds is clearly forming or breaking: each is either well beyond a bond's length or little changed by the unstable mode, in which Cl74 moves most. So it's either a very loose saddle or that of another motion on the way, such as a group's turning. Values that rest on it are this path's, and a better path may lie lower."]}, "run_times": ["search for an adatom's site with the learned potential PET-MAD and D3(BJ), 2 runs (74 atoms): 569 to 651 s each on 16 vCPUs (AMD EPYC).", "r²SCAN+rVV10 relaxation, with the learned potential PET-MAD choosing the steps, 16 runs (69 to 74 atoms): 155 to 580 s each on 16 vCPUs (AMD EPYC, AMD EPYC 9755, Intel Xeon, Intel Xeon 6975P-C).", "r²SCAN+rVV10 single point, with a search for lower electronic states, 22 runs (69 to 74 atoms): 730 to 2,367 s each on 16 vCPUs (AMD EPYC, AMD EPYC 9755, Intel Xeon).", "r²SCAN+rVV10 relaxations of a molecule in the DFT code, from several shapes and spins (5 atoms): 271 s on 8 vCPUs (AMD EPYC).", "starts for a second search with the learned potential PET-MAD and D3(BJ), 2 runs (74 atoms): 164 to 221 s each on 8 vCPUs (AMD EPYC, Intel Xeon).", "searches for saddles and their ends with a learned potential, and not DFT, 7 runs (74 atoms): 5 to 122 s each on one shared H100.", "single points on a second search's paths with the learned potential PET-MAD and D3(BJ), 2 runs (74 atoms): 72 to 144 s each on 4 vCPUs (AMD EPYC, Intel Xeon).", "search for the step's paths with the learned potential PET-MAD and D3(BJ), 2 runs (74 atoms): 1,008 to 1,191 s each on 16 vCPUs (AMD EPYC).", "r²SCAN+rVV10 search for saddles and their ends in the DFT code, with the learned potential PET-MAD choosing the steps, 2 runs (74 atoms): 2,774 to 5,830 s each on 16 vCPUs (AMD EPYC, AMD EPYC 9755).", "relaxations with the learned potential PET-MAD and D3(BJ) (69 atoms): 337 s on 8 vCPUs (AMD EPYC).", "r²SCAN+rVV10 relaxation of a molecule in the DFT code, with the learned potential PET-MAD choosing the steps, 2 runs (5 atoms): 43 to 51 s each on 8 vCPUs (AMD EPYC, Intel Xeon).", "r²SCAN+rVV10 single point of a molecule in the DFT code, with a search for lower electronic states, 2 runs (5 atoms): 86 to 98 s each on 8 vCPUs (AMD EPYC, Intel Xeon).", "rev-vdW-DF2 single point of a molecule in the DFT code, with a search for lower electronic states (5 atoms): 51 s on 8 vCPUs (AMD EPYC).", "RPBE single point of a molecule in the DFT code, with a search for lower electronic states (5 atoms): 28 s on 8 vCPUs (AMD EPYC).", "rev-vdW-DF2 single point, with a search for lower electronic states, 2 runs (74 atoms): 703 to 712 s each on 16 vCPUs (AMD EPYC 9755).", "RPBE single point, with a search for lower electronic states, 2 runs (74 atoms): 631 to 711 s each on 16 vCPUs (AMD EPYC 9755).", "rev-vdW-DF2 single points on 3 structures in the DFT code, with a search for lower electronic states (74 atoms): 2,244 s on 16 vCPUs (AMD EPYC 9755).", "RPBE single points on 3 structures in the DFT code, with a search for lower electronic states (74 atoms): 2,029 s on 16 vCPUs (AMD EPYC 9755).", "r²SCAN+rVV10 force constants by finite differences in the DFT code, 5 runs (69 to 74 atoms): 1,070 to 4,885 s each on 16 vCPUs (AMD EPYC, AMD EPYC 9755, Intel Xeon Platinum 8488C).", "r²SCAN+rVV10 force constants by finite differences in the DFT code (5 atoms): 294 s on 8 vCPUs (Intel Xeon).", "relaxations with a learned potential, and not DFT (74 atoms): 1 s on one shared H100.", "r²SCAN+rVV10 rough relaxation of a proposed saddle across its mode in the DFT code, with the learned potential PET-MAD choosing the steps, 5 runs (74 atoms): 198 to 556 s each on 16 vCPUs (AMD EPYC 9755).", "r²SCAN+rVV10 rough relaxation of a proposed minimum in the DFT code, with the learned potential PET-MAD choosing the steps, 2 runs (74 atoms): 217 to 278 s each on 16 vCPUs (AMD EPYC 9755).", "rev-vdW-DF2 single points on 4 structures in the DFT code, with a search for lower electronic states (74 atoms): 2,267 s on 16 vCPUs (AMD EPYC 9755).", "RPBE single points on 4 structures in the DFT code, with a search for lower electronic states (74 atoms): 3,503 s on 16 vCPUs (AMD EPYC 9755)."]}